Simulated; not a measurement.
{"formula": "Fr2AmTe3O12", "space_group": "R-3m", "property": "effective masses", "method": {"name": "r²SCAN without spin–orbit coupling or phonons, as the bare bands' conductivity masses, averaged over each edge's carriers at 300 K", "program": "The DFT code and BoltzTraP2 26.3.1"}, "notes": ["A carrier's mass is the harmonic mean over directions.", "The distance to the next band is the least at one k-point, among the states within 0.1 eV of the edge.", "The masses are averaged over magnetic domains.", "The moments are held in their order, which a real crystal may have lost at 300 K. Another order, even of nearly the same energy, can halve or double a heavy mass.", "In reality an actinide's 5f bands are much changed by spin–orbit coupling and by correlation, which are left out, so the figures for any edge that is made of them are only a rough guide.", "The remaining notes are on the crystal's structure and ground state.", "Nearly all the compounds of Am and Fr from which the hull is built are copies of like elements' compounds, so a missing competing phase is likelier than usual.", "A partly filled 5f shell has several states in r²SCAN, and a calculation can end in one that is up to 0.1 eV per atom above the lowest, with another gap and another ranking of the magnetic orders. In our tests against measurement, r²SCAN bound trivalent americium too weakly, by about 0.8 eV for each Am atom, and tetravalent by 0.4. So it can make americium divalent where it really isn't.", "The ground state's moments on americium are the spins alone, without the orbital moments that spin–orbit coupling brings. In trivalent americium, the usual kind, the orbital moment cancels the spin, so americium may really have no moment.", "r²SCAN puts the filled 5f levels of americium too high and the empty ones too low, so the real gap may be much wider than r²SCAN's, as it was by 1.5 to 2 eV in our tests of three dioxides.", "With spin–orbit coupling a gap in r²SCAN is usually too narrow, so it needn't be nearer the real one than the gap without.", "r²SCAN can choose the wrong magnetic order, or give one to a crystal that really has none."], "caution": "Some of these results are doubtful; see the notes after them.", "values": {"electron_mass_mₑ": 5.5, "electron_masses_by_direction_mₑ": {"in the ab plane": 6.7, "along c": 4.1}, "electron_density_of_states_mass_mₑ": 5.8, "effective_density_of_conduction_states_at_300_K_per_cm3": 3.5e+20, "distance_to_the_next_conduction_band_of_its_spin_eV": 0.02, "hole_mass_mₑ": 13, "hole_masses_by_direction_mₑ": {"in the ab plane": 17, "along c": 9.5}, "hole_density_of_states_mass_mₑ": 8.3, "effective_density_of_valence_states_at_300_K_per_cm3": 6e+20, "distance_to_the_next_valence_band_of_its_spin_eV": 0.0}, "structure": {"cell": {"a": 7.289, "c": 19.225}, "sites": [["Fr", "6c", 0, 0, 0.3779], ["Am", "3a", 0, 0, 0], ["Te", "9d", 0.5, 0, 0.5], ["O", "18h", 0.1304, 0.8696, 0.1851], ["O", "18h", 0.1361, 0.8639, 0.9292]], "relaxed_in": "r²SCAN", "starting_structure": "a guess, made by putting other elements into another crystal's structure, with its cell estimated from like compounds, by learned potentials and a fit to DFT's volumes"}, "ground_state": {"method": "r²SCAN", "program": "dft", "energy_above_hull_meV_per_atom": 0, "magnetic_order": "antiferromagnetic"}, "notes_on_the_results": {"notes": ["Spin–orbit coupling, which is left out, takes much of r²SCAN's gap, so the real masses may be far from these, and even several times lighter.", "The gap of these bands, 1.25 eV, is well under HSE06's, 3.21, so their edges may be other states than the real ones, or have other shapes.", "The magnetic cell is twice as large as the crystal's primitive cell. That folds the bands, so the next band can be the same one, brought from another wavevector.", "The remaining notes are on the crystal's structure and ground state.", "The ground state's band edges weren't searched for again with spin–orbit coupling, so its gap with that may be too wide."], "on_the_method": {"known_error": "We have no test on magnets or on bands as narrow as its electrons' and holes', whose masses depend strongly on the functional, and whose real carriers often hop as small polarons."}}, "run_times": {"this_property": ["r²SCAN single point with band energies, 5 runs (36 atoms, 64 k-points, spin-polarised): from 3.0 min (bands at 32 k-points) to 10 min (bands at 320 k-points) on 16 vCPUs (Intel Xeon), summing to 31 min.", "BoltzTraP2, band interpolation and Boltzmann transport (36 atoms, 12 bands, 306 irreducible k-points): 5 s on 4 vCPUs (Intel Xeon).", "Together these used 8.3 vCPU-hours."]}}